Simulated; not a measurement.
{"formula": "ZrMoO5", "space_group": "C2/c", "property": "band gap", "method": {"name": "HSE06, without phonons or spin–orbit coupling, but for the values that name the coupling", "program": "dft", "known_error": "In our tests on 25 oxides of early transition metals to which it gave 2 to 4 eV, HSE06 missed the measured gap, mostly an edge of absorption, by 0.4 eV on average, and was usually too wide."}, "notes": ["Coordinates of k are in the reciprocal axes of the conventional cell."], "values": {"band_gap_eV": 3.58, "gap_type": "indirect", "valence_top_at": "zone-boundary point k = (0, 1, 0)", "conduction_bottom_at": "Γ", "least_direct_gap_eV": 3.62, "least_direct_gap_at": "Γ", "band_gap_with_spin_orbit_eV": 3.58}, "structure": {"cell": {"a": 8.261, "b": 8.178, "c": 7.812, "beta": 119.01}, "sites": [["Zr", "4a", 0, 0, 0], ["Mo", "4e", 0, 0.385, 0.25], ["O", "4e", 0, 0.9515, 0.25], ["O", "8f", -0.0128, 0.2568, 0.062], ["O", "8f", 0.2016, 0.5059, 0.3435]], "relaxed_in": "r²SCAN", "starting_structure": "a calculated one from the Alexandria database"}, "ground_state": {"method": "r²SCAN", "program": "dft", "energy_above_hull_meV_per_atom": 88, "band_gap_eV": 2.49, "magnetic_order": "none"}, "notes_on_the_results": {"notes": ["Spin–orbit coupling doesn't change the gap in r²SCAN on this structure, and so is taken not to change HSE06's."]}, "run_times": {"this_property": ["HSE06 single point with band energies (14 atoms, 45 k-points, bands at 3 k-points): 24 s on 16 vCPUs (AMD EPYC).", "r²SCAN+SOC single point with band energies (14 atoms, 45 k-points, with a search for the band edges over many further k-points): 12 s on 16 vCPUs (AMD EPYC).", "Together these used 9.6 vCPU-minutes.", "Of these, the runs added for a study of the band edges with spin–orbit coupling (methods run: r²SCAN+SOC) used 3.2 vCPU-minutes.", "A calculation may also rest on runs that weren't added for it."]}}